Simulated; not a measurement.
{"formula": "Ag2MgNiF6", "space_group": "Fm-3m", "property": "electric field gradients and quadrupole couplings", "method": {"name": "r²SCAN+U (U = 2.4 eV on Ni)", "program": "dft", "known_error": "In our tests on 74 crystals, none a known magnet or with a U, 83 quadrupole couplings lay typically 10% from the measured ones, but small ones can be far off, and in four salts with nearly degenerate d orbitals Fe's Mössbauer splittings were mostly 1.6 to 3 times too large."}, "notes": ["The gradients are for atoms at rest. Vzz is the tensor's principal value of largest size.", "The gradients are those of the magnetic state, whose order, uneven filling of the orbitals or slight distortion can give a site a gradient or an asymmetry that the structure's symmetry forbids. Where it makes a site's atoms differ, the largest is given.", "The remaining notes are on the crystal's structure and ground state.", "In our tests on five chlorides and bromides, the gap in r²SCAN with a U was up to 1.5 eV too narrow. We have tested no fluoride, whose gap may be several eV too narrow.", "r²SCAN+U can choose the wrong magnetic order, or give one to a crystal that really has none."], "values": {"sites": {"Ag": {"Vzz_1e21_V_per_m2": 0.0}, "Mg": {"Vzz_1e21_V_per_m2": 0.0}, "Ni": {"Vzz_1e21_V_per_m2": 0.0}, "F": {"Vzz_1e21_V_per_m2": 5.25, "asymmetry": 0.0, "Vzz_axis": "along ⟨100⟩ (along its bonds to Mg and Ni)"}}}, "structure": {"cell": {"a": 7.862}, "sites": [["Ag", "8c", 0.25, 0.25, 0.25], ["Mg", "4a", 0, 0, 0], ["Ni", "4b", 0.5, 0.5, 0.5], ["F", "24e", 0.248, 0, 0]], "relaxed_in": "r²SCAN+U (U = 2.4 eV on Ni)", "starting_structure": "a calculated one from the Alexandria database"}, "ground_state": {"method": "r²SCAN+U", "program": "dft", "energy_above_hull_meV_per_atom": 24, "magnetic_order": "antiferromagnetic"}, "notes_on_the_results": {"notes": ["Among the atoms of F, Vzz lies along 3 different directions.", "By Löwdin's projections, F's p orbital along the axis of Vzz holds 1.89 electrons, and the two across it 1.95 each on average. These counts move charge from anions to cations, so they compare only between sites with like neighbours, and to about 0.03 electron. In our tests an imbalance of under 0.2 electron followed the gradient poorly."]}, "run_times": {"this_property": ["r²SCAN+U single point with electric field gradients (20 atoms, 216 k-points, spin-polarised): 25 s on 16 vCPUs (AMD EPYC).", "r²SCAN+U single point (20 atoms, 216 k-points, spin-polarised): 30 s on 16 vCPUs (AMD EPYC).", "Together these used 15 vCPU-minutes."]}}